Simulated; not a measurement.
{"formula": "Ag2PdO2", "space_group": "Immm", "property": "formation and cohesive energy", "units": {"formation energy": "eV per atom", "cohesive energy": "eV per atom"}, "notes": ["The measured volume is a single paper's, mostly at room temperature, and other papers' can differ from it by 1 or 2%.", "These energies are for 0 K, without zero-point motion, and without spin–orbit coupling unless their method names it.", "The starting structure is a measured one from the Crystallography Open Database, with 5 atoms in the primitive cell.", "A method without structure_from relaxed the crystal itself. Its time sums all of its runs on this crystal, with any search of magnetic orders. A method with structure_from starts from that ground state, whose runs its time leaves out, and so does one with relaxed_again_from, which then relaxes the crystal by its own method. Runs on elements and free atoms, which many crystals share, are mostly left out too. Machines differ, so like runs' times can differ severalfold. K-points are counted before symmetry."], "calculated": {"the local density approximation": [{"method": "LDA", "program": "our DFT code", "notes": ["Its PAW files were made for PBE, and in tests two programs' LDA formation energies typically differed by 0.01 eV per atom, and by 0.02 in oxides."], "values": {"formation energy": -0.335}, "volume_above_measured_percent": -6.0, "vCPU_hours": 0.12, "longest_run": "Our DFT code, LDA relaxation (5 atoms, 1,536 k-points, 4 steps): 22 s on 4 vCPUs (AMD EPYC)"}], "GGAs": [{"method": "BLYP", "program": "our DFT code", "values": {"formation energy": -0.264}, "volume_above_measured_percent": 14.3, "vCPU_hours": 0.18, "longest_run": "Our DFT code, BLYP relaxation (5 atoms, 320 k-points, 16 steps): 41 s on 4 vCPUs (AMD EPYC)", "notes_on_the_results": {"notes": ["Its formation energy is from fcc Ag (space group Fm-3m), fcc Pd (space group Fm-3m, ferromagnetic in BLYP, unlike the real metal) and O₂ molecules."]}}, {"method": "PBE", "program": "VASP 6.6.1", "values": {"formation energy": -0.19}, "volume_above_measured_percent": 5.3, "notes_on_the_results": {"notes": ["Its formation energy is from fcc Ag (space group Fm-3m), fcc Pd (space group Fm-3m, ferromagnetic in PBE, unlike the real metal) and O₂ molecules."]}}, {"method": "PBE", "program": "our DFT code", "values": {"formation energy": -0.189}, "volume_above_measured_percent": 5.2, "vCPU_hours": 0.16, "longest_run": "Our DFT code, PBE relaxation (5 atoms, 1,296 k-points, 7 steps): 34 s on 4 vCPUs (AMD EPYC)"}, {"method": "PBEsol", "program": "our DFT code", "values": {"formation energy": -0.206}, "volume_above_measured_percent": -2.0, "vCPU_hours": 0.17, "longest_run": "Our DFT code, PBEsol relaxation (5 atoms, 1,296 k-points, 7 steps): 38 s on 4 vCPUs (AMD EPYC)"}, {"method": "PBEsol", "program": "VASP 6.6.1", "values": {"formation energy": -0.211}, "volume_above_measured_percent": -1.9, "notes_on_the_results": {"notes": ["Its formation energy is from fcc Ag (space group Fm-3m), fcc Pd (space group Fm-3m, ferromagnetic in PBEsol, unlike the real metal) and O₂ molecules."]}}, {"method": "revPBE", "program": "our DFT code", "values": {"formation energy": -0.114}, "volume_above_measured_percent": 9.9, "vCPU_hours": 0.14, "longest_run": "Our DFT code, revPBE relaxation (5 atoms, 320 k-points, 11 steps): 25 s on 4 vCPUs (AMD EPYC)", "notes_on_the_results": {"notes": ["Its formation energy is from fcc Ag (space group Fm-3m), fcc Pd (space group Fm-3m, ferromagnetic in revPBE, unlike the real metal) and O₂ molecules."]}}, {"method": "RPBE", "program": "our DFT code", "values": {"formation energy": -0.117}, "volume_above_measured_percent": 12.1, "vCPU_hours": 0.14, "longest_run": "Our DFT code, RPBE relaxation (5 atoms, 320 k-points, 12 steps): 26 s on 4 vCPUs (AMD EPYC)", "notes_on_the_results": {"notes": ["Its formation energy is from fcc Ag (space group Fm-3m), fcc Pd (space group Fm-3m, ferromagnetic in RPBE, unlike the real metal) and O₂ molecules."]}}], "GGAs with dispersion forces": [{"method": "BEEF-vdW", "program": "VASP 6.6.1", "values": {"formation energy": -0.218}, "volume_above_measured_percent": 8.2, "notes_on_the_results": {"notes": ["Its formation energy is from fcc Ag (space group Fm-3m), fcc Pd (space group Fm-3m, ferromagnetic in BEEF-vdW, unlike the real metal) and O₂ molecules."]}}, {"method": "optB86b-vdW", "program": "VASP 6.6.1", "values": {"formation energy": -0.282}, "volume_above_measured_percent": 0.5, "notes_on_the_results": {"notes": ["Its formation energy is from fcc Ag (space group Fm-3m), fcc Pd (space group Fm-3m, ferromagnetic in optB86b-vdW, unlike the real metal) and O₂ molecules."]}}, {"method": "optB88-vdW", "program": "VASP 6.6.1", "values": {"formation energy": -0.333}, "volume_above_measured_percent": 2.9, "notes_on_the_results": {"notes": ["Its formation energy is from fcc Ag (space group Fm-3m), fcc Pd (space group Fm-3m, ferromagnetic in optB88-vdW, unlike the real metal) and O₂ molecules."]}}, {"method": "PBE+D3", "program": "our DFT code", "values": {"formation energy": -0.177}, "volume_above_measured_percent": 0.2, "vCPU_hours": 0.14, "longest_run": "Our DFT code, PBE+D3 relaxation (5 atoms, 1,296 k-points, 5 steps): 22 s on 4 vCPUs (AMD EPYC)"}, {"method": "rev-vdW-DF2", "program": "VASP 6.6.1", "values": {"formation energy": -0.275}, "volume_above_measured_percent": 1.2, "notes_on_the_results": {"notes": ["Its formation energy is from fcc Ag (space group Fm-3m), fcc Pd (space group Fm-3m, ferromagnetic in rev-vdW-DF2, unlike the real metal) and O₂ molecules."]}}, {"method": "revPBE+D3", "program": "our DFT code", "values": {"formation energy": -0.094}, "volume_above_measured_percent": -0.8, "vCPU_hours": 0.09, "longest_run": "Our DFT code, revPBE+D3 relaxation (5 atoms, 320 k-points, 11 steps): 24 s on 4 vCPUs (AMD EPYC)"}, {"method": "rVV10", "program": "VASP 6.6.1", "values": {"formation energy": -0.324}, "volume_above_measured_percent": 5.2, "notes_on_the_results": {"notes": ["Its formation energy is from fcc Ag (space group Fm-3m), fcc Pd (space group Fm-3m, ferromagnetic in rVV10, unlike the real metal) and O₂ molecules."]}}, {"method": "vdW-DF-cx", "program": "VASP 6.6.1", "values": {"formation energy": -0.24}, "volume_above_measured_percent": -1.4}, {"method": "vdW-DF2", "program": "VASP 6.6.1", "values": {"formation energy": -0.412}, "volume_above_measured_percent": 15.0, "notes_on_the_results": {"notes": ["Its formation energy is from fcc Ag (space group Fm-3m), fcc Pd (space group Fm-3m, ferromagnetic in vdW-DF2, unlike the real metal) and O₂ molecules."]}}, {"method": "vdW-DF3-opt2", "program": "VASP 6.6.1", "values": {"formation energy": -0.294}, "volume_above_measured_percent": 0.5, "notes_on_the_results": {"notes": ["Its formation energy is from fcc Ag (space group Fm-3m), fcc Pd (space group Fm-3m, ferromagnetic in vdW-DF3-opt2, unlike the real metal) and O₂ molecules."]}}], "meta-GGAs": [{"method": "LAK", "program": "VASP 6.6.1", "values": {"formation energy": -0.459}, "volume_above_measured_percent": 8.0, "notes_on_the_results": {"notes": ["Its formation energy is from fcc Ag (space group Fm-3m), fcc Pd (space group Fm-3m, ferromagnetic in LAK, unlike the real metal) and O₂ molecules."]}}, {"method": "MS2", "program": "VASP 6.6.1", "values": {"formation energy": -0.232}, "volume_above_measured_percent": -0.9, "notes_on_the_results": {"notes": ["Its formation energy is from fcc Ag (space group Fm-3m), fcc Pd (space group Fm-3m, ferromagnetic in MS2, unlike the real metal) and O₂ molecules."]}}, {"method": "revTPSS", "program": "VASP 6.6.1", "notes": ["In our tests this functional took one or more elements, which it isn't run on, to energies that seem too low by over 0.1 eV per atom. A compound could do the same."], "values": {"formation energy": -0.161}, "volume_above_measured_percent": -1.7, "notes_on_the_results": {"notes": ["Its formation energy is from fcc Ag (space group Fm-3m), fcc Pd (space group Fm-3m, ferromagnetic in revTPSS, unlike the real metal) and O₂ molecules."]}}, {"method": "r²SCAN", "program": "our DFT code", "values": {"formation energy": -0.317, "cohesive energy": 3.42}, "volume_above_measured_percent": 0.5, "vCPU_hours": 0.12, "longest_run": "Our DFT code, r²SCAN relaxation (5 atoms, 512 k-points, 2 steps): 25 s on 4 vCPUs (AMD EPYC)", "notes_on_the_results": {"notes": ["Its formation energy is from fcc Ag (space group Fm-3m), fcc Pd (space group Fm-3m, ferromagnetic in r²SCAN, unlike the real metal; the moments lower it by about 10 meV per atom) and O₂ molecules."]}}, {"method": "r²SCAN", "program": "VASP 6.6.1", "values": {"formation energy": -0.323, "cohesive energy": 3.41}, "volume_above_measured_percent": 0.6, "notes_on_the_results": {"notes": ["Its formation energy is from fcc Ag (space group Fm-3m), fcc Pd (space group Fm-3m, ferromagnetic in r²SCAN, unlike the real metal; the moments lower it by about 10 meV per atom) and O₂ molecules."]}}, {"method": "r²SCAN", "program": "ABINIT 10.8.3", "notes": ["With this program's PAW files, the formation energies of some oxides, nitrides and fluorides lay 0.04 to 0.07 eV per atom from another program's in tests."], "values": {"formation energy": -0.308}, "volume_above_measured_percent": 0.7, "notes_on_the_results": {"notes": ["Its formation energy is from fcc Ag (space group Fm-3m), fcc Pd (space group Fm-3m, ferromagnetic in r²SCAN, unlike the real metal; the moments lower it by about 10 meV per atom) and O₂ molecules."]}}, {"method": "r²SCAN+D3", "program": "our DFT code", "values": {"formation energy": -0.315}, "volume_above_measured_percent": -1.5, "vCPU_hours": 0.082, "longest_run": "Our DFT code, r²SCAN+D3 relaxation (5 atoms, 320 k-points, 10 steps): 31 s on 4 vCPUs (AMD EPYC)", "notes_on_the_results": {"notes": ["Its formation energy is from fcc Ag (space group Fm-3m), fcc Pd (space group Fm-3m, ferromagnetic in r²SCAN+D3, unlike the real metal; the moments lower it by about 10 meV per atom) and O₂ molecules."]}}, {"method": "r²SCAN+D4", "program": "our DFT code", "values": {"formation energy": -0.344}, "volume_above_measured_percent": -1.0, "vCPU_hours": 0.082, "longest_run": "Our DFT code, r²SCAN+D4 relaxation (5 atoms, 320 k-points, 10 steps): 31 s on 4 vCPUs (AMD EPYC)", "notes_on_the_results": {"notes": ["Its formation energy is from fcc Ag (space group Fm-3m), fcc Pd (space group Fm-3m, ferromagnetic in r²SCAN+D4, unlike the real metal; the moments lower it by about 10 meV per atom) and O₂ molecules."]}}, {"method": "r²SCAN+rVV10", "program": "our DFT code", "values": {"formation energy": -0.341, "cohesive energy": 3.64}, "volume_above_measured_percent": -1.5, "vCPU_hours": 0.13, "longest_run": "Our DFT code, r²SCAN+rVV10 relaxation (5 atoms, 320 k-points, 10 steps): 46 s on 4 vCPUs (AMD EPYC)", "notes_on_the_results": {"notes": ["Its formation energy is from fcc Ag (space group Fm-3m), fcc Pd (space group Fm-3m, ferromagnetic in r²SCAN+rVV10, unlike the real metal; the moments lower it by about 10 meV per atom) and O₂ molecules."]}}, {"method": "SCAN", "program": "VASP 6.6.1", "values": {"formation energy": -0.328}, "volume_above_measured_percent": -0.1, "notes_on_the_results": {"notes": ["Its formation energy is from fcc Ag (space group Fm-3m), fcc Pd (space group Fm-3m, ferromagnetic in SCAN, unlike the real metal) and O₂ molecules."]}}], "hybrid functionals": [{"method": "B3LYP", "program": "our DFT code", "values": {"formation energy": -0.31}, "volume_above_measured_percent": 11.1, "vCPU_hours": 4.1, "longest_run": "Our DFT code, B3LYP relaxation (5 atoms, 256 k-points, 14 steps): 7.3 min on 16 vCPUs (Intel Xeon)", "notes_on_the_results": {"notes": ["Its formation energy is from fcc Ag (space group Fm-3m), fcc Pd (space group Fm-3m, ferromagnetic in the lowest state that our search found in B3LYP, unlike the real metal) and O₂ molecules."]}}, {"method": "HSE06", "program": "our DFT code", "values": {"formation energy": -0.214}, "volume_above_measured_percent": 3.0, "vCPU_hours": 3.2, "longest_run": "Our DFT code, HSE06 relaxation (5 atoms, 256 k-points, 8 steps): 6.5 min on 16 vCPUs (Intel Xeon)", "notes_on_the_results": {"notes": ["Its formation energy is from fcc Ag (space group Fm-3m), fcc Pd (space group Fm-3m, ferromagnetic in the lowest state that our search found in HSE06, unlike the real metal; the moments lower it by about 50 meV per atom) and O₂ molecules."]}}, {"method": "HSE06", "program": "VASP 6.6.1", "values": {"formation energy": -0.216}, "volume_above_measured_percent": 3.1, "notes_on_the_results": {"notes": ["Its formation energy is from fcc Ag (space group Fm-3m), fcc Pd (space group Fm-3m, ferromagnetic in the lowest state that our search found in HSE06, unlike the real metal; the moments lower it by about 50 meV per atom) and O₂ molecules."]}}, {"method": "HSE06+D3", "program": "our DFT code", "values": {"formation energy": -0.173}, "volume_above_measured_percent": -2.8, "vCPU_hours": 1.2, "longest_run": "Our DFT code, HSE06+D3 relaxation (5 atoms, 135 k-points, 7 steps): 74 s on 16 vCPUs (AMD EPYC)", "notes_on_the_results": {"notes": ["Its formation energy is from fcc Ag (space group Fm-3m), fcc Pd (space group Fm-3m, ferromagnetic in the lowest state that our search found in HSE06+D3, unlike the real metal; the moments lower it by about 50 meV per atom) and O₂ molecules."]}}, {"method": "HSEsol", "program": "our DFT code", "values": {"formation energy": -0.237}, "volume_above_measured_percent": -2.0, "vCPU_hours": 1.1, "longest_run": "Our DFT code, HSEsol relaxation (5 atoms, 135 k-points, 8 steps): 95 s on 16 vCPUs (AMD EPYC)", "notes_on_the_results": {"notes": ["Its formation energy is from fcc Ag (space group Fm-3m), fcc Pd (space group Fm-3m, ferromagnetic in the lowest state that our search found in HSEsol, unlike the real metal) and O₂ molecules."]}}, {"method": "PBE0", "program": "our DFT code", "values": {"formation energy": -0.234}, "volume_above_measured_percent": 2.9, "vCPU_hours": 2.1, "longest_run": "Our DFT code, PBE0 relaxation (5 atoms, 256 k-points, 8 steps): 2.9 min on 16 vCPUs (AMD EPYC)", "notes_on_the_results": {"notes": ["Its formation energy is from fcc Ag (space group Fm-3m), fcc Pd (space group Fm-3m, ferromagnetic in the lowest state that our search found in PBE0, unlike the real metal) and O₂ molecules."]}}, {"method": "r²SCAN0", "program": "our DFT code", "values": {"formation energy": -0.335}, "volume_above_measured_percent": 0.2, "vCPU_hours": 1.4, "longest_run": "Our DFT code, r²SCAN0 relaxation (5 atoms, 135 k-points, 8 steps): 99 s on 16 vCPUs (AMD EPYC)", "notes_on_the_results": {"notes": ["Its formation energy is from fcc Ag (space group Fm-3m), fcc Pd (space group Fm-3m, ferromagnetic in the lowest state that our search found in r²SCAN0, unlike the real metal) and O₂ molecules."]}}, {"method": "r²SCANh", "program": "our DFT code", "values": {"formation energy": -0.32}, "volume_above_measured_percent": 0.3, "vCPU_hours": 1.2, "longest_run": "Our DFT code, r²SCANh relaxation (5 atoms, 135 k-points, 7 steps): 63 s on 16 vCPUs (AMD EPYC)", "notes_on_the_results": {"notes": ["Its formation energy is from fcc Ag (space group Fm-3m), fcc Pd (space group Fm-3m, ferromagnetic in the lowest state that our search found in r²SCANh, unlike the real metal) and O₂ molecules."]}}]}, "without_a_value": [{"methods": ["AM05 in VASP"], "why": "It ran, and gave no value of this that we count. Its report says: Elemental O couldn't be calculated in AM05, so there is no formation energy."}, {"methods": ["r²SCAN-L in VASP"], "why": "Our set-up doesn't run it."}, {"methods": ["OFR2 in VASP"], "why": "Our set-up doesn't run it."}]}